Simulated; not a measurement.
{"formula": "Sr2SnO4", "space_group": "P4_2/ncm", "property": "quasiparticle band gap", "method": {"name": "G₀W₀ from r²SCAN, without phonons or spin–orbit coupling, but for the values that name the coupling", "program": "dft", "known_error": "In our tests on 25 oxides such as SnO₂, CaO and LaAlO₃, G₀W₀ from r²SCAN missed 12 measured band gaps by 0.4 eV on average, either way, and lay 0.3 above 13 edges of absorption."}, "notes": ["For the gap with spin–orbit coupling, each band edge is moved as the coupling moves it in r²SCAN.", "Excitons absorb light below this gap: by some tens of meV in a covalent semiconductor, by up to several tenths of an eV in an oxide, and by 1 to 4 eV where molecular ions or separate groups, such as NO₂⁻ or VO₄³⁻, hold them.", "The DFT code gives the quasiparticle levels, and our own scripts extrapolate them in plane waves and k-points and interpolate them onto a denser mesh of k-points."], "values": {"band_gap_eV": 5.22, "gap_type": "direct", "valence_top_at": "Γ", "conduction_bottom_at": "Γ", "least_direct_gap_eV": 5.22, "numerical_error_eV": 0.07, "quasiparticle_weight_at_valence_top": 0.77, "quasiparticle_weight_at_conduction_bottom": 0.84, "gap_between_the_same_states_in_r²SCAN_eV": 3.62, "gap_between_the_same_states_with_bare_exchange_eV": 12.7, "band_gap_with_spin_orbit_eV": 5.22, "least_direct_gap_with_spin_orbit_eV": 5.22}, "measured": ["Measured on Sr2SnO4 (Cmce): optical gap 4.6 eV (roughly, at an unstated temperature, by optical absorption)."], "structure": {"origin_choice": 2, "cell": {"a": 5.773, "c": 12.502}, "sites": [["Sr", "8i", 0.0116, 0.0116, 0.1468], ["Sn", "4c", 0, 0, 0.5], ["O", "4a", 0.75, 0.25, 0], ["O", "4e", 0.25, 0.25, 0.4753], ["O", "8i", 0.0364, 0.0364, 0.6628]], "relaxed_in": "r²SCAN", "starting_structure": "a calculated one from the Materials Project"}, "ground_state": {"method": "r²SCAN", "program": "dft", "energy_above_hull_meV_per_atom": 0, "band_gap_eV": 3.62, "band_gap_with_spin_orbit_eV": 3.62, "magnetic_order": "none"}, "notes_on_the_results": {"notes": ["On 18 k-points, with the screening and the empty bands cut off at 100 eV, G₀W₀'s gap is an unconverged 4.91 eV. Extrapolating the mesh, from 8 and 18 points, changes that by −0.01 eV. Extrapolating the basis, by runs with harder PAW files and cutoffs of up to 260 eV on a coarser mesh, and by a remainder that is fitted to higher cutoffs in small cells, changes it by +0.32 eV. The numerical error is about ±0.07 eV, mostly from the basis.", "Spin–orbit coupling changes r²SCAN's gap by under 0.02 eV.", "The remaining notes are on the crystal's structure and ground state.", "The crystal's relaxation began in space group Pccn with 28 atoms in the primitive cell, and ended within 0.03 Å of the higher symmetry of space group P4_2/ncm."]}, "run_times": {"this_property": ["G₀W₀@r²SCAN quasiparticle energies with their ground state, 3 runs (28 atoms): from 17 s (8 k-points, 1,062 bands, 100 eV screening cutoff) to 86 s (18 k-points, 1,062 bands, 100 eV screening cutoff) on 16 vCPUs, summing to 2.2 min.", "G₀W₀@r²SCAN quasiparticle energies with their ground state, 2 runs (28 atoms, 2 k-points): 47 s (1,062 bands, 100 eV screening cutoff) and 2.0 min (1,150 bands, 105 eV screening cutoff) on 4 vCPUs (Intel Xeon).", "G₀W₀@r²SCAN quasiparticle energies with their ground state (28 atoms, 2 k-points, 4,098 bands, 260 eV screening cutoff): 85 s on 60 vCPUs (Intel Xeon).", "r²SCAN single point with band energies (28 atoms, 24 k-points, bands at 7 k-points): 19 s on 4 vCPUs (Intel Xeon).", "r²SCAN+SOC single point with band energies (28 atoms, 24 k-points, with a search for the band edges over many further k-points): 20 s on 16 vCPUs (AMD EPYC).", "Together these used 2.3 vCPU-hours."]}}